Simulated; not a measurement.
{"formula": "K2Li(SCN)3", "space_group": "Pna2_1", "property": "effective masses", "method": {"name": "r²SCAN without spin–orbit coupling or phonons, as the bare bands' conductivity masses, averaged over each edge's carriers at 300 K", "program": "The DFT code and BoltzTraP2 26.3.1"}, "notes": ["A carrier's mass is the harmonic mean over directions.", "The distance to the next band is the least at one k-point, among the states within 0.1 eV of the edge.", "Coordinates of k are in the reciprocal axes of the conventional cell.", "The remaining notes are on the crystal's structure and ground state.", "The gap in r²SCAN is typically 20 to 30% too narrow, by our tests."], "caution": "Some of these results are doubtful; see the notes after them.", "structure": {"cell": {"a": 12.091, "b": 9.506, "c": 8.515}, "sites": [["K", "4a", 0.1713, 0.118, 0], ["K", "4a", 0.1764, 0.1341, 0.4999], ["Li", "4a", 0.0853, 0.4655, 0.6466], ["C", "4a", 0.042, 0.7695, 0.2571], ["C", "4a", 0.1142, 0.7498, 0.7473], ["C", "4a", 0.1325, 0.4347, 0.2934], ["N", "4a", 0.0486, 0.2755, 0.7457], ["N", "4a", 0.1437, 0.4319, 0.4306], ["N", "4a", 0.161, 0.6413, 0.7407], ["S", "4a", 0.0478, 0.8988, 0.7554], ["S", "4a", 0.1155, 0.4388, 0.1038], ["S", "4a", 0.1667, 0.8319, 0.272]], "relaxed_in": "r²SCAN", "starting_structure": "a calculated one from the Materials Project"}, "values": {"electron_mass_mₑ": 3.9, "electron_masses_by_direction_mₑ": {"along a": 2.6, "along c": 3.5, "along b": 9.9}, "electron_density_of_states_mass_mₑ": 5.6, "effective_density_of_conduction_states_at_300_K_per_cm3": 3.3e+20, "conduction_bottom_at": "near k = (0, 0.39, 0)", "distance_to_the_next_conduction_band_eV": 0.0, "hole_mass_mₑ": 3.5, "hole_masses_by_direction_mₑ": {"along c": 1.6, "along b": 8.9, "along a": 10}, "hole_density_of_states_mass_mₑ": 5.6, "effective_density_of_valence_states_at_300_K_per_cm3": 3.3e+20, "valence_top_at": "zone-boundary point k = (0.5, 0, 0)", "distance_to_the_next_valence_band_eV": 0.0}, "ground_state": {"method": "r²SCAN", "program": "dft", "energy_above_hull_meV_per_atom": 59, "magnetic_order": "none"}, "notes_on_the_results": {"notes": ["Two bands meet at the valence top, to within 5 meV."], "on_the_method": {"known_error": "We have no test on bands as narrow as its electrons' and holes', whose masses depend strongly on the functional, and whose real carriers often hop as small polarons."}}, "run_times": {"this_property": ["r²SCAN single point with band energies, 7 runs (48 atoms, 12 k-points): from 13 s (bands at 2 k-points) to 5.1 min (bands at 320 k-points) on 16 vCPUs (AMD EPYC), summing to 17 min.", "BoltzTraP2, band interpolation and Boltzmann transport (48 atoms, 28 bands, 386 irreducible k-points): 9 s on 4 vCPUs (AMD EPYC).", "Together these used 4.6 vCPU-hours."]}}